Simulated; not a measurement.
{"material": "amorphous SiO₂/largely crystalline HfO₂ with an oxide layer of 50% B and 50% Ca", "family": "dipole layers between amorphous silica and largely crystalline hafnia", "design": {"dopant": "Ca", "codopant": "B", "share": 50}, "added_cations_1e14_per_cm2": {"B": 3.63, "Ca": 3.63}, "method": "Learned potentials made this structure. NEP89 quenched the two films, and PET-MAD relaxed them, and then, with every mass set to 25 u, melted the middle of the stack at 5000 K, held it at 3200 K for 4.5 ps, cooled it to 1400 K in 9 ps and then to 100 K, and relaxed it. r²SCAN at 500 eV (PAW, Γ point, dipole correction) then relaxed it for up to 12 steps, towards 0.12 eV/Å. Atoms tagged 0 stayed where the potentials put them, and those tagged 2 moved as one body. The undoped stacks' and crystalline oxides' values were calculated beforehand in the DFT code, with the same PAW files. A threshold shift is the vacuum step of a blank, which is the same stack with a layer of HfO₂, less this stack's.", "check_against_measurements": "This method missed its check: for six elements, differences between mean shifts were 0.32 V off, where 0.25 was allowed and predicting no change gives 0.44. That supports a large change's direction, and not its size. The other quantities are unchecked. No measured shift was compared for B. No measured shift was compared for Ca.", "limits": "There is no silicon channel, gate metal or fixed charge, and the layer was put at the interface by hand. The potentials have no explicit long-range electrostatics. PET-MAD's energies favour large dipoles more than r²SCAN's do, so it probably exaggerates differences between layers. The slab's free faces can set its gap. The melt's height is fixed by an assumed volume for each oxide, which the added thickness mostly repeats.", "note": "This is one small glass. Its step scatters from glass to glass by 0.6 to 1.2 V, depending on the layer, so only the mean of many is a prediction. A state's shares are as the DFT code divides it among the atoms, and another division would give other shares.", "zero_of_the_shifts": "The blank only adds HfO₂ to HfO₂, which should shift nothing, yet its vacuum step lies 0.26 ± 0.05 V from that of the stack with no layer, for an unknown cause. So the zero of these shifts is unsure by about that much, and those from the blank were mostly more negative than the measured ones.", "threshold_shift_of_all_cells_V": {"mean": -0.657, "standard_error": 0.076, "cells": 128, "mean_from_the_stack_with_no_layer": -0.392}, "r2SCAN": {"vacuum_step_hafnia_less_silica_eV": -0.671, "slab_gap_eV": 4.289, "highest_filled_state_shares": {"Si": 0.0, "O": 0.95, "Hf": 0.04, "Ca": 0.02, "B": 0.0}, "lowest_empty_state_shares": {"Si": 0.0, "O": 0.39, "Hf": 0.61, "Ca": 0.0, "B": 0.0}, "threshold_shift_V": -0.855, "largest_force_left_eV_per_angstrom": 0.203, "dopants": {"B": {"effective_coordination_number": 2.66, "oxygen_bond_angstrom": 1.342, "share_of_its_oxygens_on_Si": 0.27, "share_of_its_oxygens_on_Hf": 0.64}, "Ca": {"effective_coordination_number": 5.23, "oxygen_bond_angstrom": 2.36, "share_of_its_oxygens_on_Si": 0.21, "share_of_its_oxygens_on_Hf": 0.79}}, "Si_O_Si_bridges": 45, "oxygens_on_one_Si": 6, "O_O_bonds": 0}, "structure_from_the_learned_potentials": {"cell_angstrom": [10.5, 10.5, 29.0], "elements": "Si Si O O Si O Si O Si Si O O O O O O Si O O Si O O Si O O O O O Si O O O O Si O O Si Si O O Si O Si Si O O Si Si O O O O O O Si O O O O O O O Si O O Si O Si Si O O Si O O O Hf Hf O Hf Hf O Hf Hf O O O O O O Hf O O O O O O O O O Hf Hf O O O Hf Hf O O O Hf O O O O Hf O Hf O O Hf Hf O Hf Hf Hf Hf O O O O O Hf O Hf O O O O O Hf O O O Hf O Ca O B Ca O Ca B O O O Ca B O O O B O", "tags": "101011110001111000100001101100000001100111100011101010011100011000010001112212221112122122111221222121121112122221211122121121211122221121211122111111111111111111", "positions_angstrom": [[0.842, 4.081, 12.181], [3.743, 7.962, 6.446], [9.38, 7.54, 13.605], [6.683, 7.696, 8.341], [9.153, 6.384, 12.446], [1.179, 7.72, 9.822], [5.573, 8.221, 11.46], [2.718, 5.624, 9.493], [7.82, 4.75, 7.499], [2.595, 2.684, 7.776], [5.491, 1.182, 6.612], [2.493, 0.943, 12.659], [8.994, 6.462, 15.687], [4.848, 0.479, 13.716], [5.946, 9.546, 10.613], [7.615, 5.301, 9.018], [2.109, 6.927, 8.756], [10.08, 1.79, 8.612], [6.067, 6.883, 10.698], [6.416, 6.373, 9.226], [4.412, 10.348, 8.574], [3.906, 3.559, 8.095], [4.159, 0.345, 7.038], [8.204, 0.517, 12.071], [6.028, 7.848, 12.987], [9.396, 4.462, 7.336], [4.251, 2.911, 12.952], [4.524, 1.103, 11.043], [6.806, 7.455, 6.729], [1.114, 6.364, 7.624], [6.284, 1.548, 9.109], [2.072, 2.208, 9.212], [2.573, 7.153, 5.594], [4.028, 4.717, 9.216], [5.128, 5.672, 8.563], [0.71, 2.819, 13.216], [10.068, 8.047, 9.923], [6.64, 1.864, 7.544], [7.368, 5.939, 6.474], [0.464, 3.666, 10.64], [1.144, 1.266, 13.485], [10.32, 5.252, 12.666], [9.689, 0.18, 11.709], [9.496, 8.738, 6.801], [3.752, 9.564, 6.146], [1.523, 3.654, 7.102], [4.08, 1.316, 12.593], [0.565, 2.236, 9.828], [4.473, 4.194, 10.676], [0.493, 5.216, 5.406], [7.652, 5.792, 12.764], [6.892, 3.44, 7.266], [2.387, 4.646, 12.301], [9.544, 8.254, 8.362], [1.056, 6.641, 6.032], [9.322, 6.925, 10.893], [9.878, 9.37, 10.782], [0.235, 1.194, 10.977], [3.296, 7.754, 8.01], [2.926, 1.389, 6.885], [8.011, 1.134, 7.146], [10.473, 0.164, 13.2], [3.99, 4.32, 12.215], [10.473, 7.84, 5.849], [5.292, 7.533, 6.114], [9.605, 1.288, 7.118], [10.063, 10.273, 6.736], [5.33, 0.393, 9.838], [0.107, 3.94, 6.398], [7.954, 8.522, 6.259], [10.096, 2.412, 6.01], [6.26, 6.262, 13.522], [3.164, 1.592, 19.074], [8.362, 7.44, 18.239], [1.995, 4.108, 21.777], [8.715, 0.607, 23.159], [9.836, 0.667, 19.372], [4.714, 7.613, 21.583], [3.468, 0.609, 23.168], [6.129, 2.359, 22.058], [8.653, 2.316, 19.435], [1.943, 9.325, 18.101], [2.277, 2.24, 17.515], [9.966, 4.111, 21.572], [0.611, 2.32, 20.014], [9.965, 0.61, 21.576], [4.764, 2.363, 23.535], [6.022, 9.283, 19.894], [4.714, 0.613, 21.58], [0.882, 5.859, 22.058], [0.809, 3.808, 17.858], [5.765, 0.338, 17.815], [3.822, 2.407, 16.124], [9.963, 7.61, 21.573], [1.994, 7.611, 21.778], [6.71, 1.518, 15.579], [10.012, 2.362, 23.533], [7.572, 9.36, 23.582], [7.572, 5.855, 23.587], [4.954, 0.73, 15.761], [6.129, 9.359, 22.06], [8.723, 9.383, 19.768], [5.932, 4.6, 17.591], [2.322, 2.36, 23.594], [9.968, 7.698, 19.467], [7.393, 9.344, 18.249], [3.374, 6.064, 19.434], [2.323, 9.36, 23.593], [0.917, 7.524, 17.984], [3.467, 7.61, 23.17], [7.244, 0.609, 21.767], [4.714, 4.117, 21.583], [1.994, 0.61, 21.78], [5.045, 9.143, 15.813], [0.881, 2.359, 22.062], [5.714, 2.464, 19.813], [7.503, 5.994, 17.056], [5.914, 5.989, 19.947], [10.013, 9.356, 23.533], [8.718, 7.606, 23.159], [9.908, 3.862, 19.393], [7.571, 2.357, 23.582], [4.723, 0.571, 19.513], [4.633, 7.628, 19.422], [0.88, 9.359, 22.061], [1.902, 5.556, 18.073], [7.244, 4.109, 21.768], [2.341, 5.721, 16.191], [2.906, 0.184, 16.698], [8.537, 0.344, 17.736], [7.241, 7.607, 21.775], [3.467, 4.109, 23.169], [10.013, 5.857, 23.53], [8.717, 4.107, 23.158], [0.343, 5.789, 19.82], [0.724, 9.311, 19.856], [4.764, 5.86, 23.544], [1.288, 9.246, 15.916], [2.321, 5.86, 23.589], [4.884, 4.331, 19.341], [8.145, 8.688, 15.369], [8.586, 4.636, 17.973], [4.766, 9.362, 23.539], [6.127, 5.857, 22.066], [2.165, 7.689, 13.276], [0.957, 7.144, 15.167], [0.845, 0.63, 17.978], [3.014, 7.953, 12.429], [7.874, 0.123, 14.234], [3.639, 8.011, 17.453], [7.262, 2.341, 17.672], [8.75, 7.595, 14.929], [4.892, 5.426, 13.025], [3.893, 8.227, 11.522], [6.292, 6.002, 15.121], [4.353, 4.593, 15.873], [4.829, 8.323, 16.824], [3.45, 9.377, 19.513], [3.321, 4.001, 18.103], [5.911, 7.739, 17.598], [1.838, 10.452, 15.803], [1.444, 1.082, 15.092]]}, "structure_after_r2SCAN": {"cell_angstrom": [10.5, 10.5, 29.0], "elements": "Si Si O O Si O Si O Si Si O O O O O O Si O O Si O O Si O O O O O Si O O O O Si O O Si Si O O Si O Si Si O O Si Si O O O O O O Si O O O O O O O Si O O Si O Si Si O O Si O O O Hf Hf O Hf Hf O Hf Hf O O O O O O Hf O O O O O O O O O Hf Hf O O O Hf Hf O O O Hf O O O O Hf O Hf O O Hf Hf O Hf Hf Hf Hf O O O O O Hf O Hf O O O O O Hf O O O Hf O Ca O B Ca O Ca B O O O Ca B O O O B O", "tags": "101011110001111000100001101100000001100111100011101010011100011000010001112212221112122122111221222121121112122221211122121121211122221121211122111111111111111111", "positions_angstrom": [[0.879, 4.153, 12.128], [3.743, 7.962, 6.446], [9.33, 7.658, 13.457], [6.683, 7.696, 8.341], [9.197, 6.439, 12.344], [1.223, 7.773, 9.798], [5.633, 8.286, 11.434], [2.72, 5.626, 9.498], [7.82, 4.75, 7.499], [2.595, 2.684, 7.776], [5.491, 1.182, 6.612], [2.476, 1.151, 12.415], [9.189, 6.346, 15.395], [4.784, 0.346, 13.401], [6.007, 9.609, 10.59], [7.615, 5.301, 9.018], [2.109, 6.927, 8.756], [10.08, 1.79, 8.612], [6.065, 6.923, 10.672], [6.416, 6.373, 9.226], [4.412, 10.348, 8.574], [3.906, 3.559, 8.095], [4.159, 0.345, 7.038], [8.249, 0.402, 12.203], [6.119, 7.857, 12.92], [9.396, 4.462, 7.336], [4.354, 2.934, 12.912], [4.494, 1.206, 10.892], [6.806, 7.455, 6.729], [1.114, 6.364, 7.624], [6.284, 1.548, 9.109], [2.072, 2.208, 9.212], [2.573, 7.153, 5.594], [4.028, 4.717, 9.216], [5.128, 5.672, 8.563], [0.681, 2.913, 13.184], [10.116, 8.099, 9.892], [6.64, 1.864, 7.544], [7.368, 5.939, 6.474], [0.495, 3.742, 10.587], [1.204, 1.377, 13.362], [10.413, 5.37, 12.609], [9.707, 0.185, 11.709], [9.496, 8.738, 6.801], [3.752, 9.564, 6.146], [1.523, 3.654, 7.102], [4.082, 1.375, 12.436], [0.558, 2.284, 9.817], [4.518, 4.173, 10.639], [0.493, 5.216, 5.406], [7.723, 5.782, 12.566], [6.892, 3.44, 7.266], [2.444, 4.64, 12.249], [9.544, 8.254, 8.362], [1.056, 6.641, 6.032], [9.359, 6.974, 10.808], [9.971, 9.443, 10.716], [0.135, 1.317, 10.995], [3.296, 7.754, 8.01], [2.926, 1.389, 6.885], [8.011, 1.134, 7.146], [10.601, 0.198, 13.144], [4.042, 4.331, 12.166], [10.473, 7.84, 5.849], [5.292, 7.533, 6.114], [9.605, 1.288, 7.118], [10.063, 10.273, 6.736], [5.342, 0.403, 9.807], [0.107, 3.94, 6.398], [7.954, 8.522, 6.259], [10.096, 2.412, 6.01], [6.36, 6.265, 13.354], [3.554, 1.324, 18.541], [8.646, 7.178, 17.926], [2.428, 3.93, 21.231], [9.148, 0.429, 22.613], [10.206, 0.508, 18.829], [5.147, 7.435, 21.038], [3.901, 0.432, 22.622], [6.562, 2.181, 21.512], [9.04, 2.126, 18.978], [2.335, 9.12, 17.62], [2.549, 2.061, 17.082], [10.399, 3.934, 21.027], [1.048, 2.166, 19.43], [10.398, 0.432, 21.031], [5.197, 2.185, 22.989], [6.438, 9.093, 19.364], [5.147, 0.435, 21.035], [1.315, 5.682, 21.513], [1.105, 3.666, 17.306], [6.167, 0.127, 17.303], [4.101, 2.224, 15.733], [10.396, 7.433, 21.028], [2.428, 7.434, 21.232], [6.934, 1.504, 15.151], [10.446, 2.184, 22.987], [8.006, 9.182, 23.036], [8.005, 5.677, 23.042], [5.246, 0.577, 15.359], [6.562, 9.182, 21.515], [9.147, 9.251, 19.112], [6.212, 4.326, 17.127], [2.755, 2.182, 23.048], [10.336, 7.519, 18.948], [7.804, 9.169, 17.591], [3.764, 5.904, 18.931], [2.756, 9.182, 23.047], [1.234, 7.353, 17.415], [3.9, 7.432, 22.624], [7.677, 0.431, 21.221], [5.147, 3.939, 21.037], [2.427, 0.432, 21.234], [5.411, 8.978, 15.339], [1.315, 2.181, 21.516], [6.096, 2.273, 19.285], [7.714, 5.786, 16.78], [6.33, 5.782, 19.379], [10.447, 9.178, 22.987], [9.151, 7.428, 22.614], [10.272, 3.691, 18.883], [8.004, 2.179, 23.036], [5.132, 0.369, 18.999], [5.04, 7.461, 18.914], [1.314, 9.181, 21.516], [2.262, 5.371, 17.601], [7.678, 3.932, 21.222], [2.662, 5.534, 15.715], [3.228, -0.036, 16.198], [8.905, 0.262, 17.094], [7.674, 7.43, 21.229], [3.9, 3.931, 22.623], [10.446, 5.679, 22.984], [9.15, 3.929, 22.612], [0.759, 5.613, 19.284], [1.137, 9.107, 19.348], [5.197, 5.682, 22.999], [1.472, 9.177, 15.417], [2.754, 5.682, 23.043], [5.195, 4.139, 18.87], [8.396, 8.607, 15.479], [8.87, 4.399, 17.542], [5.199, 9.184, 22.993], [6.56, 5.679, 21.52], [2.025, 7.655, 12.895], [1.166, 6.992, 14.911], [1.204, 0.411, 17.483], [2.967, 8.002, 12.193], [8.536, 0.179, 14.451], [3.963, 7.817, 16.924], [7.569, 2.247, 17.265], [8.904, 7.547, 14.82], [4.953, 5.447, 12.933], [3.961, 8.307, 11.434], [6.488, 5.94, 14.915], [4.65, 4.365, 15.417], [5.163, 8.139, 16.32], [3.849, 9.174, 19.007], [3.595, 3.795, 17.703], [6.237, 7.566, 17.121], [2.056, 10.366, 15.433], [1.624, 1.12, 14.928]]}, "run_times": ["melt and quench of 2 cells with the learned potential PET-MAD, 64 runs (162 atoms): 2,116 to 6,489 s each on 4 vCPUs (AMD EPYC, Intel Xeon).", "r²SCAN relaxation, 128 runs (162 atoms): 113 to 1,052 s each on 16 vCPUs (AMD EPYC, Intel Xeon).", "HSE06 single point, 4 runs (162 atoms): 430 to 796 s each on 16 vCPUs (AMD EPYC, Intel Xeon)."]}